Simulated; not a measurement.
{"formula": "Li7Nb8O24", "space_group": "P1", "property": "orbital make-up of the electronic states", "method": {"name": "r²SCAN, with Löwdin's projections of the states", "program": "our DFT code", "known_error": "In our tests on 61 crystals, our DFT code and VASP agreed within 0.05 eV on a centre and 1 point on a share nine times in ten, but another choice of orbitals often changes a share by 10 to 60% of itself, and typically moves a centre by 0.1 eV, or by 0.3 for an early metal's d and 0.7 for a metal's p."}, "notes": ["Our DFT code projects the states on free atoms' orbitals, made orthogonal by Löwdin's method, and our own script averages over energy, so counts and shares are approximate.", "A shell's centre is the mean energy of the middle 80% of its filled states, over all its element's atoms, and its marks are the means around their 10% and 90% points. Its count includes its share of the bonds, so a formally empty shell has one too.", "What a shell has below the lowest energy that is counted, as in the 2s bands of N, O and F, is left out, so its count can be short.", "Energies are from the valence-band top, and states are counted down to −12 eV. A shell may have gaps between its marks, so its centre is a mean and needn't be a level. Weight in a distant band can pull a mark far out, and the centre too.", "The shares of the highest filled and the lowest empty state are means over any states that are degenerate with them. Those within 0.3 eV can differ, since a flatter band nearby can outweigh that state.", "The rest of the states lies in shells that aren't named, such as most elements' outer s, or in no orbital, as between the atoms. Most metals' empty p shells aren't projected on, so their neighbours' counts and shares take in part of that weight.", "The remaining notes are on the crystal's structure and ground state.", "Where the moments lie on non-metals, the gap in r²SCAN can be far narrower than a hybrid functional's.", "r²SCAN can choose the wrong magnetic order, or give one to a crystal that really has none."], "caution": "The crystal's structure or ground state is in some doubt; see the notes after the results.", "structure": {"cell": {"a": 5.183, "b": 8.87, "c": 9.72, "alpha": 107.27, "beta": 89.76, "gamma": 90.25}, "sites": [["Li", "1a", 0, 0, 0], ["Li", "1a", -0.0021, 0.2442, 0.7567], ["Li", "1a", 0.4735, 0.7455, 0.7362], ["Li", "1a", 0.4922, 0.9893, 0.4986], ["Li", "1a", 0.4891, 0.2464, 0.245], ["Li", "1a", 0.9939, 0.7473, 0.2522], ["Li", "1a", 0.9964, 0.4981, 0.49], ["Nb", "1a", 0.495, 0.106, 0.8264], ["Nb", "1a", 0.4798, 0.3493, 0.5738], ["Nb", "1a", 0.4939, 0.6035, 0.3222], ["Nb", "1a", 0.4948, 0.8585, 0.0823], ["Nb", "1a", 0.9579, 0.6057, 0.8154], ["Nb", "1a", 0.9926, 0.1098, 0.3259], ["Nb", "1a", 0.988, 0.8565, 0.5731], ["Nb", "1a", 0.9908, 0.3619, 0.0795], ["O", "1a", 0.1114, 0.7092, 0.6653], ["O", "1a", 0.1197, 0.2137, 0.1725], ["O", "1a", 0.1768, 0.9093, 0.1754], ["O", "1a", 0.1741, 0.4081, 0.6724], ["O", "1a", 0.1781, 0.5379, 0.1805], ["O", "1a", 0.1859, 0.032, 0.6698], ["O", "1a", 0.2836, 0.2675, 0.9221], ["O", "1a", 0.3119, 0.6811, 0.9094], ["O", "1a", 0.2986, 0.7824, 0.4217], ["O", "1a", 0.3161, 0.1592, 0.4238], ["O", "1a", 0.3712, 0.4624, 0.4226], ["O", "1a", 0.3654, 0.9529, 0.9194], ["O", "1a", 0.6175, 0.2144, 0.6744], ["O", "1a", 0.6215, 0.718, 0.1745], ["O", "1a", 0.67, 0.9064, 0.6691], ["O", "1a", 0.6774, 0.4064, 0.1778], ["O", "1a", 0.6795, 0.5371, 0.6735], ["O", "1a", 0.6878, 0.0397, 0.1752], ["O", "1a", 0.8057, 0.7894, 0.9265], ["O", "1a", 0.8058, 0.2869, 0.4268], ["O", "1a", 0.8042, 0.1597, 0.9252], ["O", "1a", 0.8092, 0.6597, 0.4202], ["O", "1a", 0.868, 0.9646, 0.4202], ["O", "1a", 0.9029, 0.4663, 0.9209]], "relaxed_in": "r²SCAN", "starting_structure": "a calculated one from the Materials Project"}, "values": {"filled_shells": {"Nb 4d": {"electrons_per_atom": 2.5, "centre_eV": -3.35, "lower_mark_eV": -4.6, "upper_mark_eV": -1.4}, "O 2p": {"electrons_per_atom": 4.9, "centre_eV": -1.95, "lower_mark_eV": -4.2, "upper_mark_eV": -0.4}}, "shares_within_0.3_eV_of_the_valence_band_top_percent": {"O 2p": 97, "Nb 4d": 2, "the rest": 2}, "shares_within_0.3_eV_of_the_conduction_band_bottom_percent": {"O 2p": 92, "Nb 4d": 5, "the rest": 3}, "shares_of_the_highest_filled_state_percent": {"O 2p": 98, "Nb 4d": 1, "the rest": 1}, "shares_of_the_lowest_empty_state_percent": {"O 2p": 91, "Nb 4d": 6, "the rest": 3}, "other_spins_edge_below_the_valence_band_top_eV": 0.01, "other_spins_edge_above_the_conduction_band_bottom_eV": 2.62, "top_and_bottom_have_opposite_spins": false}, "ground_state": {"method": "r²SCAN", "program": "our DFT code", "energy_above_hull_meV_per_atom": 42, "magnetic_order": "ferromagnetic", "kind_of_order_is_decided_in_this_method": false}, "notes_on_the_results": {"notes": ["The remaining notes are on the crystal's structure and ground state.", "The crystal's relaxation moved far from the starting structure.", "The magnetic order is undecided, since the lowest states are too close to rank with confidence."]}, "run_times": {"this_property": ["Our DFT code, r²SCAN single point with density of states (39 atoms, 96 k-points, 462-point k-mesh for the density of states, spin-polarised): 17 min on 16 vCPUs (AMD EPYC)."]}}